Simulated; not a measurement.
{"material": "amorphous In₇₃Sn₂₇ oxide", "family": "amorphous oxide semiconductors", "design": {"base": "In", "second": "Sn", "second_percent": 27, "third": null, "third_percent": 0, "fourth": null, "fourth_percent": 0}, "nominal_atomic_percent": {"In": 27.7, "O": 62.05, "Sn": 10.25}, "method": "The learned potential PET-MAD-S 1.6 cooled 6 melts of about 101 atoms (starting temperature 3600 to 3900 K) at 78 to 260 K/ps, with its pressure corrected to DFT's, to 45% of their starting temperature, and then to 300 K in a few ps. r²SCAN+rVV10 then relaxed each glass's atoms and volume at 0 K. Springs kept the hot anions from pairing. So fast a quench leaves more disorder than a real glass has, and the composition may really crystallise or unmix. VASP then calculated the cells in r²SCAN+rVV10 at one k-point, without spin. A cell counts as relaxed if no force is over 0.15 eV/Å. A learned potential proposes how the ions follow a strain or a field, and directions in which it slides are pinned. That can leave one cell's modulus a fifth too high. The moduli are Voigt's averages, an upper bound. Neighbours are counted within 1.32 times the cation's usual distance to its three nearest anions, and their means are over the cations. The mean bond length averages each kind of bond's median. The formation energy is from the elements' crystals and molecules, whose runs had their own cutoff and k-meshes, with no correction. The electrons' responses are plain r²SCAN's. ε∞ is from our DFT code, by perturbation theory on a 3×3×3 mesh, with the cells as VASP had relaxed them. The ions' part of κ is VASP's, with Born charges from a finite field at one k-point. The spectrum is VASP's, of independent electrons on a 3×3×3 mesh, with the empty bands raised by HSE06's shift. Tauc's line is fitted where α is 30,000 to 200,000 per cm, and no gap is given where it ends well below the cells' lowest transitions. The index is at 633 nm, from our DFT code's ε∞, with that spectrum's dispersion.", "check_against_measurements": {"summary": "Against measurements on dense films and bulk glasses of oxides and oxynitrides, this method's mean error, and its root-mean-square error in a change, were: density 1% low and 5% (45 cases); Young's modulus 18% low and 21% (29 cases); index 1% high and 3% (34 cases); dielectric constant κ 3% low and 37% (76 cases); Tauc gap 13% low and 23% (31 cases, and 1 with no value). Over amorphous materials of all sorts, they were 1% high and 2% for 50 bond lengths, and 1% high and 13% for 53 coordination numbers. No formation energy or thermal conductivity was compared. Those cases had ε∞ from VASP's finite field at one k-point, so the index and κ with our DFT code's ε∞ haven't been compared with measurements.", "properties": {"density": {"bar": "met", "least_change_taken_as_resolved": "12%"}, "Young's modulus": {"bar": "missed, with an error in a change of 21% (23% among films), against a bar of 11% and 64% for predicting no change", "least_change_taken_as_resolved": "26%"}, "refractive index": {"bar": "missed, with an error in a change of 4.1% among films, against a bar of 3.5% and 19% for predicting no change", "least_change_taken_as_resolved": "7%"}, "dielectric constant κ": {"bar": "missed, with an error in a change of 37% (45% among films), against a bar of 15% and 90% for predicting no change", "least_change_taken_as_resolved": "57%"}, "mean bond length": {"bar": "missed, with an error in a change of 2.7% among films, against a bar of 2% and 22% for predicting no change", "least_change_taken_as_resolved": "4%"}, "mean coordination number": {"bar": "missed, with an error in a change of 13% (15% among films), against a bar of 10% and 69% for predicting no change", "least_change_taken_as_resolved": "17%"}}}, "density_g_per_cm3": {"mean": 6.831, "standard_error": 0.036, "cells": 6}, "youngs_modulus_gpa": {"mean": 112.327, "standard_error": 6.547, "cells": 6}, "refractive_index": {"mean": 2.19, "standard_error": 0.007, "cells": 4}, "static_dielectric_constant": {"mean": 16.123, "standard_error": 0.522, "cells": 4}, "mean_coordination": {"mean": 5.783, "standard_error": 0.038, "cells": 6}, "mean_bond_length_angstrom": {"mean": 2.138, "standard_error": 0.001, "cells": 6}, "formation_energy_ev_per_atom": {"mean": -1.775, "standard_error": 0.009, "cells": 6}, "reuss_lower_bound_on_youngs_modulus_gpa": 100.614, "neighbours": {"In": {"O": {"number": 5.762, "median_distance_angstrom": 2.166}}, "O": {"In": {"number": 2.574, "median_distance_angstrom": 2.166}, "Sn": {"number": 0.963, "median_distance_angstrom": 2.063}}, "Sn": {"O": {"number": 5.839, "median_distance_angstrom": 2.063}}}, "notes_on_the_results": {"remarks": ["1 of the 6 melts showed Bragg peaks at first, and ended amorphous only when cooled again, faster.", "HSE06's highest filled and lowest empty levels at Γ, which may be a defect's, lie 2.00, 1.84, 2.21, 2.16 eV apart in the cells. It puts the six levels on each side of the gap 1.07 eV further apart, on average, than r²SCAN does.", "No Tauc gap is given, since the fitted line ends below the cells' lowest transitions.", "The cells' own indices are 2.192, 2.209, 2.179, 2.181, and those cells' mean density is 6.839 g/cm³.", "These cells' mean spectrum absorbs at the index's wavelength (α is about 1,000 cm⁻¹), so that figure is the real part."]}, "run_times": ["r²SCAN response to a field in our DFT code, 4 runs (100 to 103 atoms): 30 to 36 s each on one H100."]}